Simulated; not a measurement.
{"formula": "Rb2PaU3O12", "space_group": "R-3m", "property": "orbital make-up of the electronic states", "method": {"name": "r²SCAN, with Löwdin's projections of the states", "program": "our DFT code", "known_error": "In our tests on 61 crystals, our DFT code and VASP agreed within 0.05 eV on a centre and 1 point on a share nine times in ten, but another choice of orbitals often changes a share by 10 to 60% of itself, and typically moves a centre by 0.1 eV, or by 0.3 for an early metal's d and 0.7 for a metal's p."}, "notes": ["Our DFT code projects the states on free atoms' orbitals, made orthogonal by Löwdin's method, and our own script averages over energy, so counts and shares are approximate.", "A shell's centre is the mean energy of the middle 80% of its filled states, over all its element's atoms, and its marks are the means around their 10% and 90% points. Its count includes its share of the bonds, so a formally empty shell has one too.", "What a shell has below the lowest energy that is counted, as in the 2s bands of N, O and F, is left out, so its count can be short.", "Energies are from the Fermi level, and states are counted down to −12 eV, or −17 for Rb 4p. A shell may have gaps between its marks, so its centre is a mean and needn't be a level. Weight in a distant band can pull a mark far out, and the centre too.", "In reality the 5f states of Pa and U are much changed by spin–orbit coupling and by correlation, which are left out, so their figures are only a rough guide.", "Densities of states are of both spins, and are converged to about 5%, except beside narrow peaks and in dips. Those at the Fermi level are averaged over about 0.1 eV, so beside a steep edge they take in its tail.", "The empty d shell of Rb isn't projected on, though those of Ca, Sr and Ba are. So the other atoms' figures take in part of that weight, and can read up to about a fifth higher than they would beside one of those three.", "Most metals' empty p shells aren't projected on, so their neighbours' counts and shares take in part of that weight.", "The d shells of Pa and U are wide enough to take in part of the neighbours' states, so their weight in the filled states and at the Fermi level can be too high.", "These states are calculated without spin–orbit coupling, which would split Rb 4p.", "The remaining notes are on the crystal's structure and ground state.", "Few compounds of Pa have been made, so a missing competing phase is likelier than usual.", "r²SCAN can give a metal moments that are too large, or that the real one lacks, and can choose the wrong order."], "caution": "The crystal's structure or ground state is in some doubt; see the notes after the results.", "values": {"filled_shells": {"Rb 4p": {"electrons_per_atom": 6.0, "centre_eV": -11.71, "lower_mark_eV": -11.8, "upper_mark_eV": -11.7}, "Pa 6d": {"electrons_per_atom": 1.5, "centre_eV": -4.87, "lower_mark_eV": -5.8, "upper_mark_eV": -3.5}, "Pa 5f": {"electrons_per_atom": 1.5, "centre_eV": -3.61, "lower_mark_eV": -4.8, "upper_mark_eV": -2.4}, "U 6d": {"electrons_per_atom": 1.6, "centre_eV": -4.98, "lower_mark_eV": -5.8, "upper_mark_eV": -3.8}, "U 5f": {"electrons_per_atom": 2.5, "centre_eV": -3.39, "lower_mark_eV": -4.7, "upper_mark_eV": -0.7}, "O 2p": {"electrons_per_atom": 4.6, "centre_eV": -3.89, "lower_mark_eV": -5.5, "upper_mark_eV": -2.4}}, "states_at_the_fermi_level_per_eV_per_atom": 0.59, "mean_states_per_eV_per_atom_in_ranges_from_the_fermi_level": {"−1.5 to 0 eV": 0.037, "−0.3 to 0 eV": 0.18, "0 to 0.3 eV": 0.37, "0 to 1.5 eV": 0.76}, "shares_at_the_fermi_level_percent": {"U 5f": 99}, "states_at_the_fermi_level_per_eV_per_atom_of_its_element": {"Pa 6d": 0.005, "Pa 5f": 0.02, "U 6d": 0.002, "U 5f": 3.48, "O 2p": 0.002}}, "structure": {"cell": {"a": 7.925, "c": 19.374}, "sites": [["Rb", "6c", 0, 0, 0.3728], ["Pa", "3a", 0, 0, 0], ["U", "9d", 0.5, 0, 0.5], ["O", "18h", 0.127, 0.873, 0.1869], ["O", "18h", 0.1311, 0.8689, 0.9374]], "relaxed_in": "r²SCAN", "starting_structure": "a calculated one from the Alexandria database"}, "ground_state": {"method": "r²SCAN", "program": "our DFT code", "energy_above_hull_meV_per_atom": 55, "magnetic_order": "ferromagnetic", "kind_of_order_is_decided_in_this_method": false}, "notes_on_the_results": {"notes": ["Within 1.5 eV of the Fermi level the density of states, per eV and atom and averaged over about 0.1 eV, is highest (2.08) at +1.10 eV. It stays above half of that from +0.93 to +1.43 eV. Unaveraged, it is under 0.002, as in a gap or a very light band, from about −2.02 to −0.12 eV.", "The remaining notes are on the crystal's structure and ground state.", "The magnetic order is undecided, since the lowest states are too close to rank with confidence.", "The ground state's Fermi level lies less than 0.1 eV above a gap of about 1.9 eV, with 1 electron between them for every 18 atoms, and about 0.1 eV below a gap of about 0.7 eV, with 2 holes between them for every 18 atoms. r²SCAN puts the filled 5f levels of protactinium and uranium too high and the empty ones too low, which can close a gap, and then makes its magnetic order unreliable. Such salts are usually insulators, so the real crystal may well have a gap."]}, "run_times": {"this_property": ["Our DFT code, r²SCAN single point with density of states (18 atoms, 6×6×6 k-mesh, 10×10×10 k-mesh for the density of states, spin-polarised): 2.5 min on 16 vCPUs (Intel Xeon)."]}}